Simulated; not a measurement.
{"formula": "CaC2O4N4H6", "space_group": "P2_1/c", "property": "spin–orbit splittings at the band edges", "method": {"name": "r²SCAN with spin–orbit coupling", "program": "dft", "known_error": "In our tests on 11 semiconductors with no atom heavier than tellurium, r²SCAN's split-off energies were typically 5% under the measured ones (in Carrier and Wei, arXiv:cond-mat/0403409), while its gaps are usually too narrow, and its spin splittings have had only one test against measurement (Sakano et al., arXiv:1205.3005)."}, "notes": ["The bands, and so the gap, were made self-consistent with spin–orbit coupling, with no atom moved.", "The crystal has an inversion, which with time reversal keeps every level twofold, so no band's spins are split.", "Coordinates of k are in the reciprocal axes of the conventional cell.", "The remaining notes are on the crystal's structure and ground state.", "The gap in r²SCAN+rVV10 is typically 20 to 30% too narrow, by our tests."], "structure": {"cell": {"a": 8.025, "b": 9.604, "c": 9.183, "beta": 114.83}, "sites": [["Ca", "4e", 0.203, 0.0254, 0.1883], ["C", "4e", 0.0743, 0.2451, 0.3895], ["C", "4e", 0.4608, 0.7298, 0.6987], ["O", "4e", 0.0339, 0.1388, 0.9335], ["O", "4e", 0.0621, 0.2202, 0.2504], ["O", "4e", 0.4047, 0.6592, 0.7862], ["O", "4e", 0.4583, 0.1545, 0.2614], ["N", "4e", 0.1284, 0.1404, 0.5014], ["N", "4e", 0.2161, 0.0213, 0.4759], ["N", "4e", 0.3026, 0.5742, 0.4816], ["N", "4e", 0.4392, 0.6772, 0.5523], ["H", "4e", 0.1443, 0.1656, 0.6142], ["H", "4e", 0.1929, 0.6192, 0.3905], ["H", "4e", 0.1532, 0.5645, -0.0054], ["H", "4e", 0.3496, 0.0202, 0.5592], ["H", "4e", 0.3529, 0.4978, 0.4342], ["H", "4e", 0.4532, 0.7458, 0.4725]], "relaxed_in": "r²SCAN+rVV10", "starting_structure": "a measured one from the Crystallography Open Database"}, "values": {"r²SCAN_gap_without_the_coupling_eV": 5.3, "r²SCAN_gap_with_the_coupling_eV": 5.3, "valence_top_at": "zone-boundary point k = (0.5, 0, 0)", "conduction_bottom_at": "Γ", "valence_spin_splitting_meV": 0, "valence_spin_splitting_coefficient_α_eV_Å": 0, "conduction_spin_splitting_meV": 0, "conduction_spin_splitting_coefficient_α_eV_Å": 0}, "ground_state": {"method": "r²SCAN+rVV10", "program": "dft", "energy_above_hull_meV_per_atom": 138, "magnetic_order": "none"}, "notes_on_the_results": {"notes": ["Without the coupling, neither edge is a threefold level that lies clear of the other bands, so no split-off energy is given."]}, "run_times": {"this_property": ["r²SCAN single point, 2 runs (68 atoms): 12 s (20 k-points) and 19 s (72 k-points) on 16 vCPUs (AMD EPYC).", "r²SCAN single point with band energies, 3 runs (68 atoms, 20 k-points): from 12 s (bands at 10 k-points) to 35 s (bands at 69 k-points) on 16 vCPUs, summing to 63 s.", "r²SCAN+SOC single point with band energies (68 atoms, 20 k-points, with a search for the band edges over many further k-points): 42 s on 16 vCPUs (AMD EPYC).", "Together these used 36 vCPU-minutes."]}}